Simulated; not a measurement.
{"formula": "Ca12Al14O33", "space_group": "I-4", "property": "relaxed structure and ground state", "method": {"name": "r²SCAN+D4", "program": "dft", "in_general": "The crystal is relaxed with density functional theory in a plane-wave PAW code, using r²SCAN+D4, with spin. That is r²SCAN, a meta-GGA functional, with the D4 correction for dispersion forces. DFT starts from a learned potential's guess (PET-MAD or PET-OMat) where that lies near the starting structure, and from the starting structure too where the guess goes far. A few collinear magnetic orders are tried wherever a moment survives, and the relaxation keeps the starting symmetry unless such an order lowers it. All this is at 0 K, for perfectly ordered crystals, without zero-point energy, spin–orbit coupling or a Hubbard U. D4 adds an attraction between pairs of atoms, whose strength goes by their elements, their numbers of neighbours and their estimated charges, and a term for triples. For many elements the pairs' strength can change abruptly with the number of neighbours, which put steps of up to 40 meV per atom in the energies of their measured crystals as we scaled the cells. Such steps turned up with Be, Na, Mg, K, Ca, Cr, Mn, Fe, Co, Ni, Rb, Sr, Tc, Ru, Pd, In, Sn, Cs, Ba, Eu, Re, Os, Tl and Pb, though seldom with some of them. Smaller ones, of up to about 7 meV per atom, also turned up with some of the other elements, most often Mo and W.", "caveats": ["The real crystal has an extra oxide ion in a sixth of its cages, at random. This is an ordered model of it."]}, "notes": ["The dispersion term of r²SCAN+D4 can change abruptly with an atom's number of neighbours. As we scaled measured crystals' cells, this put steps of up to 25 meV per atom in the energies of some with Ca. We didn't check this crystal or its elements' references for such a step. One could make its cell and energy wrong."], "values": {"volume_Å3_per_atom": 14.43, "density_g_per_cm3": 2.7, "formation_energy_eV_per_atom": -3.318, "band_gap_eV": 2.27, "least_direct_gap_eV": 2.27, "magnetic_order": "none"}, "structure": {"cell": {"a": 11.974, "c": 11.877}, "sites": [["Ca", "4e", 0, 0, 0.321], ["Ca", "4f", 0, 0.5, 0.5146], ["Ca", "8g", 0.1111, 0.2469, 0.1225], ["Ca", "8g", 0.1354, 0.7545, 0.6232], ["Al", "2a", 0, 0, 0], ["Al", "2c", 0, 0.5, 0.25], ["Al", "8g", 0.0164, 0.7691, 0.8566], ["Al", "8g", 0.0182, 0.7304, 0.3924], ["Al", "8g", 0.126, 0.2504, 0.6257], ["O", "2b", 0, 0, 0.5], ["O", "8g", 0.0355, 0.1915, 0.7233], ["O", "8g", 0.0374, 0.3082, 0.5249], ["O", "8g", 0.0584, 0.5971, 0.341], ["O", "8g", 0.0596, 0.8931, 0.9209], ["O", "8g", 0.0677, 0.3183, 0.9364], ["O", "8g", 0.069, 0.1937, 0.3065], ["O", "8g", 0.1472, 0.7112, 0.8156], ["O", "8g", 0.1536, 0.7796, 0.4276]], "relaxed_in": "r²SCAN+D4", "starting_structure": "a calculated one from the Alexandria database", "before_relaxation": {"space_group": "I-4", "cell": {"a": 12.117, "c": 12.015}, "sites": [["Ca", "4e", 0, 0, 0.3227], ["Ca", "4f", 0, 0.5, 0.5141], ["Ca", "8g", 0.1116, 0.2468, 0.1232], ["Ca", "8g", 0.1354, 0.7535, 0.6234], ["Al", "2a", 0, 0, 0], ["Al", "2c", 0, 0.5, 0.25], ["Al", "8g", 0.0167, 0.7694, 0.857], ["Al", "8g", 0.0179, 0.7304, 0.3927], ["Al", "8g", 0.1258, 0.2504, 0.6257], ["O", "2b", 0, 0, 0.5], ["O", "8g", 0.0352, 0.1921, 0.7234], ["O", "8g", 0.037, 0.3082, 0.5253], ["O", "8g", 0.0578, 0.5972, 0.3412], ["O", "8g", 0.0599, 0.8933, 0.9209], ["O", "8g", 0.0672, 0.3179, 0.9366], ["O", "8g", 0.0697, 0.1941, 0.3074], ["O", "8g", 0.1475, 0.7116, 0.8161], ["O", "8g", 0.1533, 0.7797, 0.4272]]}}, "notes_on_the_results": {"notes": ["Relaxed Ca₁₂Al₁₄O₃₃: space group I-4, 59 atoms in the primitive cell, 14.43 Å³ per atom, 2.70 g/cm³", "Neighbours: Ca1 has 5 O (1 at 2.13, 2 at 2.39 and 2 at 2.47 Å) [distorted CaO₅ square pyramid; 2 more O at 3.23 Å]. Ca2, Ca3 and Ca4 have 6 O at 2.30 to 2.55 Å [distorted CaO₆ trigonal prism]. Al1, Al2, Al3, Al4 and Al5 have 4 O at 1.72 to 1.78 Å [AlO₄ tetrahedron, angles 98 to 121°]. O1 has 2 Ca at 2.13 Å (180° apart). O2, O3, O4, O8 and O9 have 2 Al at 1.73 to 1.78 Å (135 to 138° apart) and 2 Ca at 2.34 to 2.55 Å. O5 has 2 Al at 1.74 and 1.75 Å (138° apart) and 1 Ca at 2.30 Å. O6 and O7 have 1 Al at 1.72 to 1.73 Å and 3 Ca at 2.33 to 2.47 Å. The shortest Ca–Al distance is 3.09 Å, Al–Al 3.24 Å and Ca–Ca 3.42 Å.", "Formation energy: −3.318 eV per atom, from fcc Ca (space group Fm-3m), fcc Al (space group Fm-3m) and O₂ molecules.", "Magnetism: no moments survive from a start with parallel spins.", "Band gap (r²SCAN+D4): 2.27 eV, direct, at Γ."]}, "run_times": {"this_calculation": ["The learned potential PET-MAD, first guess at the structure, which DFT may not use (59 atoms): 22 s on 4 vCPUs (AMD EPYC).", "r²SCAN+D4 single point, 2 runs (59 atoms): 22 s (16 k-points, spin-polarised) and 22 s (4×4×4 k-mesh) on 16 vCPUs.", "r²SCAN+D4 relaxation (59 atoms, 16 k-points, 5 steps): 14 s on 16 vCPUs (AMD EPYC).", "r²SCAN+D4 single point with band energies, 2 runs (59 atoms, 16 k-points): 13 s (bands at 3 k-points) and 18 s (bands at 14 k-points) on 16 vCPUs (AMD EPYC).", "Together these used 25 vCPU-minutes."]}}